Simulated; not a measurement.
{"formula": "Ba4Bi3ScO12", "space_group": "Im-3m", "property": "orbital make-up of the electronic states", "method": {"name": "r²SCAN, with Löwdin's projections of the states", "program": "our DFT code", "known_error": "In our tests on 61 crystals, our DFT code and VASP agreed within 0.05 eV on a centre and 1 point on a share nine times in ten, but another choice of orbitals often changes a share by 10 to 60% of itself, and typically moves a centre by 0.1 eV, or by 0.3 for an early metal's d and 0.7 for a metal's p."}, "notes": ["Our DFT code projects the states on free atoms' orbitals, made orthogonal by Löwdin's method, and our own script averages over energy, so counts and shares are approximate.", "A shell's centre is the mean energy of the middle 80% of its filled states, over all its element's atoms, and its marks are the means around their 10% and 90% points. Its count includes its share of the bonds, so a formally empty shell has one too.", "What a shell has below the lowest energy that is counted, as in the 2s bands of N, O and F, is left out, so its count can be short.", "Energies are from the Fermi level, and states are counted down to −12 eV, or −17 for Ba 5p and Bi 6s. A shell may have gaps between its marks, so its centre is a mean and needn't be a level. Weight in a distant band can pull a mark far out, and the centre too.", "Densities of states are of both spins, and are converged to about 5%, except beside narrow peaks and in dips. Those at the Fermi level are averaged over about 0.1 eV, so beside a steep edge they take in its tail.", "The rest of the states lies in shells that aren't named, such as most elements' outer s, or in no orbital, as between the atoms. Most metals' empty p shells aren't projected on, so their neighbours' counts and shares take in part of that weight.", "The empty d shell of Ba is projected on for the shares, and not for the counts.", "The d shells of Ba and Sc are wide enough to take in part of the neighbours' states, so their weight in the filled states and at the Fermi level can be too high.", "These states are calculated without spin–orbit coupling, which would split Ba 5p and Bi 6p."], "caution": "The crystal's structure or ground state is in some doubt; see the notes after the results.", "values": {"filled_shells": {"Ba 5p": {"electrons_per_atom": 5.9, "centre_eV": -12.41, "lower_mark_eV": -12.6, "upper_mark_eV": -12.1}, "Bi 6s": {"electrons_per_atom": 1.2, "centre_eV": -9.32, "lower_mark_eV": -11.5, "upper_mark_eV": -1.3}, "Bi 6p": {"electrons_per_atom": 1.1, "centre_eV": -5.33, "lower_mark_eV": -7.2, "upper_mark_eV": -3.4}, "Sc 3d": {"electrons_per_atom": 1.2, "centre_eV": -3.46, "lower_mark_eV": -5.1, "upper_mark_eV": -2.2}, "O 2p": {"electrons_per_atom": 5.1, "centre_eV": -3.18, "lower_mark_eV": -5.7, "upper_mark_eV": -1.9}}, "states_at_the_fermi_level_per_eV_per_atom": 0.2, "mean_states_per_eV_per_atom_in_ranges_from_the_fermi_level": {"−1.5 to 0 eV": 0.067, "−0.3 to 0 eV": 0.18, "0 to 0.3 eV": 0.16, "0 to 1.5 eV": 0.082}, "shares_at_the_fermi_level_percent": {"O 2p": 58, "Bi 6s": 26, "Sc 3d": 5, "Bi 6p": 4, "the rest": 7}, "states_at_the_fermi_level_per_eV_per_atom_of_its_element": {"Ba 5d": 0.001, "Bi 6s": 0.34, "Bi 6p": 0.05, "Sc 3d": 0.21, "O 2p": 0.19}}, "structure": {"cell": {"a": 8.571}, "sites": [["Ba", "8c", 0.25, 0.25, 0.25], ["Bi", "6b", 0, 0.5, 0.5], ["Sc", "2a", 0, 0, 0], ["O", "12d", 0.25, 0, 0.5], ["O", "12e", 0.2476, 0, 0]], "relaxed_in": "r²SCAN", "starting_structure": "a calculated one from the Alexandria database"}, "ground_state": {"method": "r²SCAN", "program": "our DFT code", "energy_above_hull_meV_per_atom": 47, "magnetic_order": "none"}, "notes_on_the_results": {"notes": ["Within 1.5 eV of the Fermi level the density of states, per eV and atom and averaged over about 0.1 eV, is highest (0.20) at the Fermi level. It stays above half of that from −0.38 to +0.38 eV. Within 1.5 eV of the Fermi level it is lowest (0.008) at −1.40 eV.", "The remaining notes are on the crystal's structure and ground state.", "By the formula's charges, its Bi has a partly filled s shell, so in the real crystal those ions may split into two valences and open a gap. In our tests BaBiO₃, SrBiO₃ and BiO₂ were metals with one Bi site, but had gaps in lower forms with two."]}, "run_times": {"this_property": ["Our DFT code, r²SCAN single point with density of states, 2 runs (20 atoms, 6×6×6 k-mesh, 11×11×11 k-mesh for the density of states): 15 to 23 s each on 16 vCPUs.", "Of these, the runs added for the analysis of the shells (methods run: r²SCAN) used 6.1 vCPU-minutes.", "Of these, the runs added for the analysis of the Fermi level (methods run: r²SCAN) used 4.0 vCPU-minutes.", "A calculation may also rest on runs that weren't added for it."]}}